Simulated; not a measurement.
{"formula": "C4H4CdN4O6", "space_group": "P2_1/c", "property": "relaxed structure and formation energy", "method": {"name": "r²SCAN+rVV10", "program": "dft", "known_error": "On molecular and organic crystals with hydrogen in our tests, none with a Hubbard U, it put 14 formation energies 0.1 eV per atom below their measured enthalpies, and made volumes 5% too small, on average. Its competing phases and elements may have used any of our builds. Put on one zero, their energies agreed within 0.13 meV per atom in nine of ten, but about one magnetic run in fifty ended in another state."}, "notes": ["DFT took every step of the relaxation. No distortion of lower symmetry was looked for, except any that an order of spins or orbitals brings, so the crystal may be unstable against one.", "The hull is built from a list of measured and predicted phases of these elements, in the same method. Most of those were relaxed by a learned potential and then loosely by DFT, which in a few left the potential's cell as it was.", "The formation energy leaves out zero-point energy, which matters with so much hydrogen.", "An organic compound can lie far above the hull and still keep, since its bonds change only over high barriers.", "The groups are judged by their atoms' distances, and leave out bonds to metals.", "A label such as C1 counts that element's sites, in the structure's order.", "The formation energy is relative to hcp Cd, graphite, O₂ molecules, N₂ molecules and H₂ molecules.", "Our list of phases has no other structure of this formula, so none was compared.", "The gap in r²SCAN+rVV10 is typically 20 to 30% too narrow, by our tests."], "values": {"formation_energy_eV_per_atom": -0.289, "energy_above_hull_meV_per_atom": 601, "cohesive_energy_eV_per_atom": 4.38, "band_gap_eV": 2.87, "gap_is_direct": true, "least_direct_gap_eV": 2.87, "density_g_per_cm3": 2.56, "volume_Å3_per_atom": 10.8, "magnetic_order": "none", "covalent_groups_of_non_metals_per_formula_unit": {"C4H4N2": 1, "NO3": 2}, "dimensions_of_bonding": 2, "is_polar": false, "nearest_neighbours_Å": {"C–H": 1.08, "O–N": 1.23, "C–N": 1.33, "Cd–N": 2.32}, "neighbours": {"Cd": "2 N at 2.32 and 2.35 Å and 6 O at 2.34 to 2.60 Å [3 more N at 2.84 to 2.89 Å]", "C1, C2, C3 and C4": "1 H at 1.08 Å, 1 N at 1.33 to 1.34 Å and 1 C at 1.39 Å (N–C–C 121 to 122°)", "O1": "1 N at 1.28 Å and 2 Cd at 2.38 and 2.59 Å", "O2, O4, O5 and O6": "1 N at 1.24 to 1.27 Å and 1 Cd at 2.34 to 2.60 Å (N–O–Cd 90 to 100°)", "O3": "1 N at 1.23 Å", "N1 and N2": "2 C at 1.33 to 1.34 Å (117° apart) and 1 Cd at 2.32 to 2.35 Å", "N3 and N4": "3 O at 1.23 to 1.28 Å", "H1, H2, H3 and H4": "1 C at 1.08 Å"}, "lowest_mixture_of_other_formulas": [{"formula": "C3H3O3N3", "space_group": "C2/c", "share_of_atoms": 0.316, "formation_energy_eV_per_atom": -0.711, "structure_is_from": "the Materials Project"}, {"formula": "CdCO3", "space_group": "R-3c", "share_of_atoms": 0.263, "formation_energy_eV_per_atom": -1.547, "structure_is_from": "the Materials Project"}, {"formula": "NH4HCO3", "space_group": "Pccn", "share_of_atoms": 0.263, "formation_energy_eV_per_atom": -0.965, "structure_is_from": "the Materials Project"}, {"formula": "N2", "space_group": "P4_2/mnm", "share_of_atoms": 0.105, "formation_energy_eV_per_atom": -0.047, "structure_is_from": "the Materials Project"}, {"formula": "C", "share_of_atoms": 0.053}], "energy_above_that_mixture_meV_per_atom": 601}, "measured": ["Measured at 150 K: a = 7.154 Å, b = 9.356 Å, c = 14.286 Å and β = 118.21° (Barnett et al., Dalton transactions, 2005; COD 7008820). The relaxed volume is 2.6% smaller. In the measured cell, the relaxed fractional coordinates put every atom within 0.30 Å of its measured place. One N atom's 3 nearest O in the measured crystal lie at a mean of 1.23 Å, and in the relaxed one the same atoms lie at a mean of 1.25 Å. Either the calculation or the measurement may be at fault, since published coordinates are often much less sure than the cell.", "Measured: volume 11.09 Å³/atom (150 K, diffraction)."], "structure": {"cell": {"a": 7.049, "b": 9.264, "c": 14.266, "beta": 118.25}, "sites": [["Cd", "4e", 0.1423, 0.0656, 0.2844], ["C", "4e", 0.1212, 0.0534, 0.5976], ["C", "4e", 0.1335, 0.0357, 0.9619], ["C", "4e", 0.1739, 0.0756, 0.5165], ["C", "4e", 0.1836, 0.0659, 0.0663], ["O", "4e", 0.023, 0.7025, 0.7494], ["O", "4e", 0.2657, 0.6287, 0.3101], ["O", "4e", 0.2695, 0.7446, 0.5905], ["O", "4e", 0.3615, 0.6458, 0.8255], ["O", "4e", 0.4218, 0.1937, 0.278], ["O", "4e", 0.4778, 0.1683, 0.4398], ["N", "4e", 0.0495, 0.0303, 0.1043], ["N", "4e", 0.0531, 0.0222, 0.4191], ["N", "4e", 0.2211, 0.7412, 0.7959], ["N", "4e", 0.4521, 0.7075, 0.1228], ["H", "4e", 0.2217, 0.0972, 0.6762], ["H", "4e", 0.2431, 0.0652, 0.9316], ["H", "4e", 0.3165, 0.1354, 0.5311], ["H", "4e", 0.3346, 0.1172, 0.12]], "relaxed_in": "r²SCAN+rVV10", "before_relaxation": {"source": "a measured one from the Crystallography Open Database", "space_group": "P2_1/c", "cell": {"a": 7.154, "b": 9.356, "c": 14.286, "beta": 118.21}, "sites": [["Cd", "4e", 0.1434, 0.0593, 0.284], ["C", "4e", 0.1214, 0.052, 0.5972], ["C", "4e", 0.1264, 0.0409, 0.9607], ["C", "4e", 0.1737, 0.0736, 0.5168], ["C", "4e", 0.1814, 0.0655, 0.0662], ["O", "4e", 0.0253, 0.7097, 0.7543], ["O", "4e", 0.2616, 0.6225, 0.3135], ["O", "4e", 0.283, 0.7433, 0.5828], ["O", "4e", 0.3565, 0.6533, 0.8295], ["O", "4e", 0.4388, 0.1708, 0.2853], ["O", "4e", 0.4419, 0.1882, 0.4298], ["N", "4e", 0.0513, 0.0238, 0.1058], ["N", "4e", 0.0535, 0.0213, 0.4188], ["N", "4e", 0.2179, 0.7498, 0.7999], ["N", "4e", 0.4617, 0.7069, 0.121], ["H", "4e", 0.2111, 0.09, 0.6658], ["H", "4e", 0.2205, 0.0719, 0.9351], ["H", "4e", 0.2976, 0.1266, 0.5313], ["H", "4e", 0.3114, 0.112, 0.1112]]}}, "notes_on_the_results": {"notes": ["Through its 6 O, Cd shares edges with 3 N, and corners with 2 Cd (Cd–O–Cd 170°). Through its 3 O, N3 shares edges with 2 Cd. Through its 3 O, N4 shares an edge with 1 Cd. That count leaves out C.", "The strongest bonds, judged by their lengths, form layers, and the shortest contact between those is O–H at 2.23 Å. Between atoms other than H it is C–O at 2.93 Å.", "No moments survive from a start with parallel spins.", "The band gap is direct, at Γ."]}, "run_times": {"relaxation_and_ground_state": ["The learned potential PET-MAD, first guess at the structure, which DFT may not use (76 atoms): 39 s on 4 vCPUs (AMD EPYC).", "r²SCAN+rVV10 single point, 2 runs (76 atoms, 12 k-points, spin-polarised): 16 s each on 16 vCPUs (AMD EPYC).", "r²SCAN+rVV10 relaxation, 6 runs (76 atoms): from 23 s (12 k-points, 5 steps) to 42 s (12 k-points, 11 steps) on 16 vCPUs (AMD EPYC), summing to 2.9 min.", "r²SCAN+rVV10 single point with band energies, 2 runs (76 atoms, 12 k-points): 24 s (bands at 32 k-points) and 38 s (bands at 55 k-points) on 16 vCPUs (AMD EPYC).", "Together these used 74 vCPU-minutes."]}}